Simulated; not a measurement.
{"formula": "Ba3NiTa2O9", "space_group": "P-3m1", "property": "permittivity and refractive index", "units": {}, "notes": ["The starting structure is a measured one from the Crystallography Open Database, with 15 atoms in the primitive cell.", "The ground states with a U are in r²SCAN+U (U = 2.4 eV on Ni) and PBE+U (U = 6.2 eV on Ni).", "Each ground state has the lowest of a few collinear magnetic orders, which needn't be the real crystal's.", "A method without structure_from relaxed the crystal itself. Its time sums all of its runs on this crystal, with any search of magnetic orders. A method with structure_from starts from that ground state, whose runs its time leaves out, and so does one with relaxed_again_from, which then relaxes the crystal by its own method. Runs on elements and free atoms, which many crystals share, are mostly left out too. Machines differ, so like runs' times can differ severalfold. K-points are counted before symmetry."], "caution": "Some of these results are doubtful; see the notes after them.", "calculated": {"the local density approximation": [{"method": "LDA", "program": "dft", "structure_from": "LDA", "calculation": "the dielectric response", "magnetic_order_of_its_ground_state": "antiferromagnetic", "qualified_as": {"refractive index": "of the electrons alone, at long wavelengths", "birefringence": "of the electrons alone, at long wavelengths; in size"}, "caution": "Some of these results are doubtful; see the notes after them.", "values": {"static permittivity": 24.9, "electronic permittivity": 5.79, "refractive index": 2.41, "birefringence": 0.0012}, "details": {"static permittivity": "a mean over directions, with 25.8 along a and 23 along c of the calculated P-3m1 cell"}, "vCPU_hours": 22, "longest_run": "LDA DFPT Γ-point phonons, permittivity and Born charges with their ground state (30 atoms, 72 k-points, 288-point k-mesh for the field's response in a reduced basis, spin-polarised): 84 min on 16 vCPUs (AMD EPYC)", "notes_on_the_results": {"notes": ["In LDA, whose gaps are usually too narrow, the least direct gap is only 1.33 eV, so the index and the figures that follow from it may be too large."]}}], "GGAs": [{"method": "BLYP", "program": "dft", "structure_from": "BLYP", "calculation": "the dielectric response", "magnetic_order_of_its_ground_state": "antiferromagnetic", "qualified_as": {"refractive index": "of the electrons alone, at long wavelengths", "birefringence": "of the electrons alone, at long wavelengths; in size"}, "values": {"static permittivity": 39.0, "electronic permittivity": 5.23, "refractive index": 2.29, "birefringence": 0.0102}, "details": {"static permittivity": "a mean over directions, with 42.5 along a and 31.8 along c of the calculated P-3m1 cell", "electronic permittivity": "a mean over directions, with 5.25 along a and 5.2 along c of the calculated P-3m1 cell", "refractive index": "a mean over directions, with 2.29 along a and 2.28 along c of the calculated P-3m1 cell"}, "vCPU_hours": 12, "longest_run": "BLYP DFPT Γ-point phonons, permittivity and Born charges with their ground state (30 atoms, 36 k-points, 144-point k-mesh for the field's response in a reduced basis, spin-polarised): 44 min on 16 vCPUs (AMD EPYC)"}, {"method": "PBE", "program": "dft", "structure_from": "PBE", "calculation": "the dielectric response", "magnetic_order_of_its_ground_state": "antiferromagnetic", "qualified_as": {"refractive index": "of the electrons alone, at long wavelengths", "birefringence": "of the electrons alone, at long wavelengths; in size"}, "values": {"static permittivity": 31.9, "electronic permittivity": 5.36, "refractive index": 2.32, "birefringence": 0.00805}, "details": {"static permittivity": "a mean over directions, with 34 along a and 27.7 along c of the calculated P-3m1 cell", "electronic permittivity": "a mean over directions, with 5.37 along a and 5.34 along c of the calculated P-3m1 cell", "refractive index": "a mean over directions, with 2.32 along a and 2.31 along c of the calculated P-3m1 cell"}, "vCPU_hours": 28, "longest_run": "PBE DFPT Γ-point phonons, permittivity and Born charges with their ground state (30 atoms, 36 k-points, 144-point k-mesh for the field's response in a reduced basis, spin-polarised): 1.8 h on 16 vCPUs (Intel Xeon)"}, {"method": "PBEsol", "program": "dft", "structure_from": "PBEsol", "calculation": "the dielectric response", "magnetic_order_of_its_ground_state": "antiferromagnetic", "qualified_as": {"refractive index": "of the electrons alone, at long wavelengths", "birefringence": "of the electrons alone, at long wavelengths; in size"}, "values": {"static permittivity": 27.0, "electronic permittivity": 5.58, "refractive index": 2.36, "birefringence": 0.0034}, "details": {"static permittivity": "a mean over directions, with 28.2 along a and 24.4 along c of the calculated P-3m1 cell", "electronic permittivity": "a mean over directions, with 5.59 along a and 5.57 along c of the calculated P-3m1 cell"}, "vCPU_hours": 12, "longest_run": "PBEsol DFPT Γ-point phonons, permittivity and Born charges with their ground state (30 atoms, 36 k-points, 144-point k-mesh for the field's response in a reduced basis, spin-polarised): 44 min on 16 vCPUs (AMD EPYC)"}, {"method": "revPBE", "program": "dft", "structure_from": "revPBE", "calculation": "the dielectric response", "magnetic_order_of_its_ground_state": "antiferromagnetic", "qualified_as": {"refractive index": "of the electrons alone, at long wavelengths", "birefringence": "of the electrons alone, at long wavelengths; in size"}, "values": {"static permittivity": 37.2, "electronic permittivity": 5.3, "refractive index": 2.3, "birefringence": 0.0101}, "details": {"static permittivity": "a mean over directions, with 40.2 along a and 31 along c of the calculated P-3m1 cell", "electronic permittivity": "a mean over directions, with 5.31 along a and 5.26 along c of the calculated P-3m1 cell", "refractive index": "a mean over directions, with 2.3 along a and 2.29 along c of the calculated P-3m1 cell"}, "vCPU_hours": 16, "longest_run": "revPBE DFPT Γ-point phonons, permittivity and Born charges with their ground state (30 atoms, 36 k-points, 144-point k-mesh for the field's response in a reduced basis, spin-polarised): 58 min on 16 vCPUs (AMD EPYC)"}, {"method": "RPBE", "program": "dft", "structure_from": "RPBE", "calculation": "the dielectric response", "magnetic_order_of_its_ground_state": "antiferromagnetic", "qualified_as": {"refractive index": "of the electrons alone, at long wavelengths", "birefringence": "of the electrons alone, at long wavelengths; in size"}, "values": {"static permittivity": 39.8, "electronic permittivity": 5.27, "refractive index": 2.3, "birefringence": 0.0111}, "details": {"static permittivity": "a mean over directions, with 43.5 along a and 32.5 along c of the calculated P-3m1 cell", "electronic permittivity": "a mean over directions, with 5.29 along a and 5.24 along c of the calculated P-3m1 cell", "refractive index": "a mean over directions, with 2.3 along a and 2.29 along c of the calculated P-3m1 cell"}, "vCPU_hours": 14, "longest_run": "RPBE DFPT Γ-point phonons, permittivity and Born charges with their ground state (30 atoms, 36 k-points, 144-point k-mesh for the field's response in a reduced basis, spin-polarised): 51 min on 16 vCPUs (AMD EPYC)"}], "GGAs with dispersion forces": [{"method": "PBE+D3", "program": "dft", "structure_from": "PBE+D3", "calculation": "the dielectric response", "magnetic_order_of_its_ground_state": "antiferromagnetic", "qualified_as": {"refractive index": "of the electrons alone, at long wavelengths", "birefringence": "of the electrons alone, at long wavelengths; in size"}, "values": {"static permittivity": 28.1, "electronic permittivity": 5.38, "refractive index": 2.32, "birefringence": 0.0066}, "details": {"static permittivity": "a mean over directions, with 29.7 along a and 25.1 along c of the calculated P-3m1 cell", "electronic permittivity": "a mean over directions, with 5.39 along a and 5.36 along c of the calculated P-3m1 cell"}, "vCPU_hours": 15, "longest_run": "PBE+D3 DFPT Γ-point phonons, permittivity and Born charges with their ground state (30 atoms, 36 k-points, 144-point k-mesh for the field's response in a reduced basis, spin-polarised): 56 min on 16 vCPUs (AMD EPYC)"}, {"method": "revPBE+D3", "program": "dft", "structure_from": "revPBE+D3", "calculation": "the dielectric response", "magnetic_order_of_its_ground_state": "antiferromagnetic", "qualified_as": {"refractive index": "of the electrons alone, at long wavelengths", "birefringence": "of the electrons alone, at long wavelengths; in size"}, "values": {"static permittivity": 28.4, "electronic permittivity": 5.33, "refractive index": 2.31, "birefringence": 0.00724}, "details": {"static permittivity": "a mean over directions, with 30 along a and 25.3 along c of the calculated P-3m1 cell", "electronic permittivity": "a mean over directions, with 5.34 along a and 5.31 along c of the calculated P-3m1 cell", "refractive index": "a mean over directions, with 2.31 along a and 2.3 along c of the calculated P-3m1 cell"}, "vCPU_hours": 17, "longest_run": "revPBE+D3 DFPT Γ-point phonons, permittivity and Born charges with their ground state (30 atoms, 36 k-points, 144-point k-mesh for the field's response in a reduced basis, spin-polarised): 64 min on 16 vCPUs (Intel Xeon)"}], "meta-GGAs": [{"method": "r²SCAN+D3, with HSE06's ε∞", "program": "dft", "structure_from": "r²SCAN+D3", "calculation": "the dielectric response", "magnetic_order_of_its_ground_state": "antiferromagnetic", "caution": "Some of these results are doubtful; see the notes after them.", "values": {"static permittivity": 24.2}, "details": {"static permittivity": "a mean over directions, with 25.7 along a and 21.2 along c of the calculated P-3m1 cell"}, "vCPU_hours": 36, "longest_run": "HSE06 DFPT permittivity and Born charges with their ground state (30 atoms, 8 k-points, spin-polarised): 29 min on 32 vCPUs (Intel Xeon)", "time_is_shared_with": ["HSE06"]}, {"method": "r²SCAN+D4, with HSE06's ε∞", "program": "dft", "structure_from": "r²SCAN+D4", "calculation": "the dielectric response", "magnetic_order_of_its_ground_state": "antiferromagnetic", "caution": "Some of these results are doubtful; see the notes after them.", "values": {"static permittivity": 24.8}, "details": {"static permittivity": "a mean over directions, with 26.4 along a and 21.7 along c of the calculated P-3m1 cell"}, "vCPU_hours": 32, "longest_run": "r²SCAN+D4 finite-difference Γ-point phonons with their ground state (30 atoms, 24 k-points, spin-polarised): 24 min on 16 vCPUs (AMD EPYC)", "time_is_shared_with": ["HSE06"]}, {"method": "r²SCAN+rVV10, with HSE06's ε∞", "program": "dft", "structure_from": "r²SCAN+rVV10", "calculation": "the dielectric response", "magnetic_order_of_its_ground_state": "antiferromagnetic", "caution": "Some of these results are doubtful; see the notes after them.", "values": {"static permittivity": 23.6}, "details": {"static permittivity": "a mean over directions, with 25.1 along a and 20.8 along c of the calculated P-3m1 cell"}, "vCPU_hours": 72, "longest_run": "r²SCAN+rVV10 finite-difference Γ-point phonons with their ground state (30 atoms, 24 k-points, spin-polarised): 2.8 h on 16 vCPUs (Intel Xeon)", "time_is_shared_with": ["HSE06"]}, {"method": "r²SCAN, with HSE06's ε∞", "program": "dft", "structure_from": "r²SCAN", "calculation": "the dielectric response", "magnetic_order_of_its_ground_state": "antiferromagnetic", "caution": "Some of these results are doubtful; see the notes after them.", "values": {"static permittivity": 25.4}, "details": {"static permittivity": "a mean over directions, with 27.1 along a and 22.1 along c of the calculated P-3m1 cell"}, "vCPU_hours": 31, "longest_run": "r²SCAN finite-difference Γ-point phonons with their ground state (30 atoms, 24 k-points, spin-polarised): 22 min on 16 vCPUs (AMD EPYC)", "time_is_shared_with": ["HSE06"]}], "functionals with a Hubbard U": [{"method": "PBE+U", "program": "dft", "structure_from": "PBE+U", "calculation": "the dielectric response", "magnetic_order_of_its_ground_state": "antiferromagnetic", "qualified_as": {"refractive index": "of the electrons alone, at long wavelengths", "birefringence": "of the electrons alone, at long wavelengths; in size"}, "values": {"static permittivity": 32.6, "electronic permittivity": 4.83, "refractive index": 2.2, "birefringence": 0.0193}, "details": {"static permittivity": "a mean over directions, with 35.2 along a and 27.3 along c of the calculated P-3m1 cell", "electronic permittivity": "a mean over directions, with 4.86 along a and 4.78 along c of the calculated P-3m1 cell", "refractive index": "a mean over directions, with 2.21 along a and 2.19 along c of the calculated P-3m1 cell"}, "vCPU_hours": 8.7, "longest_run": "PBE+U DFPT Γ-point phonons, permittivity and Born charges with their ground state (30 atoms, 24 k-points, 160-point k-mesh for the field's response in a reduced basis, spin-polarised): 16 min on 32 vCPUs (AMD EPYC)"}, {"method": "r²SCAN+U, with HSE06's ε∞", "program": "dft", "structure_from": "r²SCAN+U", "calculation": "the dielectric response", "magnetic_order_of_its_ground_state": "antiferromagnetic", "caution": "Some of these results are doubtful; see the notes after them.", "values": {"static permittivity": 25.8}, "details": {"static permittivity": "a mean over directions, with 27.6 along a and 22.2 along c of the calculated P-3m1 cell"}, "vCPU_hours": 33, "longest_run": "r²SCAN+U finite-difference Γ-point phonons with their ground state (30 atoms, 24 k-points, spin-polarised): 26 min on 16 vCPUs (AMD EPYC)", "time_is_shared_with": ["HSE06"]}], "hybrid functionals": [{"method": "B3LYP", "program": "dft", "structure_from": "B3LYP", "calculation": "the dielectric response", "magnetic_order_of_its_ground_state": "antiferromagnetic", "qualified_as": {"refractive index": "of the electrons alone, at long wavelengths", "birefringence": "of the electrons alone, at long wavelengths; in size"}, "values": {"static permittivity": 31.1, "electronic permittivity": 4.32, "refractive index": 2.08, "birefringence": 0.0149}, "details": {"static permittivity": "a mean over directions, with 33.8 along a and 25.7 along c of the calculated P-3m1 cell", "electronic permittivity": "a mean over directions, with 4.34 along a and 4.28 along c of the calculated P-3m1 cell", "refractive index": "a mean over directions, with 2.08 along a and 2.07 along c of the calculated P-3m1 cell"}, "vCPU_hours": 99, "longest_run": "B3LYP DFPT Γ-point phonons with their ground state (30 atoms, 12 k-points, spin-polarised): 2.5 h on 32 vCPUs (Intel Xeon)"}, {"method": "HSE06", "program": "dft", "structure_from": "r²SCAN+U", "calculation": "the dielectric response", "magnetic_order_of_its_ground_state": "antiferromagnetic", "qualified_as": {"electronic permittivity": "on the structure from r²SCAN+U", "refractive index": "on the structure from r²SCAN+U, of the electrons alone, at long wavelengths", "birefringence": "on the structure from r²SCAN+U, of the electrons alone, at long wavelengths; in size"}, "values": {"electronic permittivity": 4.34, "refractive index": 2.08, "birefringence": 0.0148}, "details": {"electronic permittivity": "a mean over directions, with 4.36 along a and 4.3 along c of the calculated P-3m1 cell", "refractive index": "a mean over directions, with 2.09 along a and 2.07 along c of the calculated P-3m1 cell"}, "vCPU_hours": 8.1, "longest_run": "HSE06 DFPT permittivity and Born charges with their ground state (30 atoms, 8 k-points, spin-polarised): 15 min on 32 vCPUs (AMD EPYC)", "time_is_shared_with": ["r²SCAN+U, with HSE06's ε∞"]}, {"method": "HSE06", "program": "dft", "structure_from": "HSE06", "calculation": "the dielectric response", "magnetic_order_of_its_ground_state": "antiferromagnetic, undecided", "qualified_as": {"refractive index": "of the electrons alone, at long wavelengths", "birefringence": "of the electrons alone, at long wavelengths; in size"}, "values": {"static permittivity": 26.8, "electronic permittivity": 4.32, "refractive index": 2.08, "birefringence": 0.0136}, "details": {"static permittivity": "a mean over directions, with 28.6 along a and 23.1 along c of the calculated P-3m1 cell", "electronic permittivity": "a mean over directions, with 4.34 along a and 4.29 along c of the calculated P-3m1 cell", "refractive index": "a mean over directions, with 2.08 along a and 2.07 along c of the calculated P-3m1 cell"}, "vCPU_hours": 137, "longest_run": "HSE06 DFPT Γ-point phonons with their ground state (30 atoms, 12 k-points, spin-polarised): 3.6 h on 32 vCPUs (Intel Xeon)"}, {"method": "HSE06", "program": "dft", "structure_from": "r²SCAN", "calculation": "the dielectric response", "magnetic_order_of_its_ground_state": "antiferromagnetic", "qualified_as": {"electronic permittivity": "on the structure from r²SCAN", "refractive index": "on the structure from r²SCAN, of the electrons alone, at long wavelengths", "birefringence": "on the structure from r²SCAN, of the electrons alone, at long wavelengths; in size"}, "values": {"electronic permittivity": 4.35, "refractive index": 2.08, "birefringence": 0.0144}, "details": {"electronic permittivity": "a mean over directions, with 4.37 along a and 4.31 along c of the calculated P-3m1 cell", "refractive index": "a mean over directions, with 2.09 along a and 2.07 along c of the calculated P-3m1 cell"}, "vCPU_hours": 9.1, "longest_run": "HSE06 DFPT permittivity and Born charges with their ground state (30 atoms, 8 k-points, spin-polarised): 17 min on 32 vCPUs (AMD EPYC)", "time_is_shared_with": ["r²SCAN, with HSE06's ε∞"]}, {"method": "HSE06", "program": "dft", "structure_from": "r²SCAN+rVV10", "calculation": "the dielectric response", "magnetic_order_of_its_ground_state": "antiferromagnetic", "qualified_as": {"electronic permittivity": "on the structure from r²SCAN+rVV10", "refractive index": "on the structure from r²SCAN+rVV10, of the electrons alone, at long wavelengths", "birefringence": "on the structure from r²SCAN+rVV10, of the electrons alone, at long wavelengths; in size"}, "values": {"electronic permittivity": 4.36, "refractive index": 2.09, "birefringence": 0.0138}, "details": {"electronic permittivity": "a mean over directions, with 4.38 along a and 4.32 along c of the calculated P-3m1 cell", "refractive index": "a mean over directions, with 2.09 along a and 2.08 along c of the calculated P-3m1 cell"}, "vCPU_hours": 9.1, "longest_run": "HSE06 DFPT permittivity and Born charges with their ground state (30 atoms, 8 k-points, spin-polarised): 17 min on 32 vCPUs (Intel Xeon)", "time_is_shared_with": ["r²SCAN+rVV10, with HSE06's ε∞"]}, {"method": "HSE06", "program": "dft", "structure_from": "r²SCAN+D3", "calculation": "the dielectric response", "magnetic_order_of_its_ground_state": "antiferromagnetic", "qualified_as": {"electronic permittivity": "on the structure from r²SCAN+D3", "refractive index": "on the structure from r²SCAN+D3, of the electrons alone, at long wavelengths", "birefringence": "on the structure from r²SCAN+D3, of the electrons alone, at long wavelengths; in size"}, "values": {"electronic permittivity": 4.36, "refractive index": 2.09, "birefringence": 0.014}, "details": {"electronic permittivity": "a mean over directions, with 4.38 along a and 4.32 along c of the calculated P-3m1 cell", "refractive index": "a mean over directions, with 2.09 along a and 2.08 along c of the calculated P-3m1 cell"}, "vCPU_hours": 15, "longest_run": "HSE06 DFPT permittivity and Born charges with their ground state (30 atoms, 8 k-points, spin-polarised): 29 min on 32 vCPUs (Intel Xeon)", "time_is_shared_with": ["r²SCAN+D3, with HSE06's ε∞"]}, {"method": "HSE06", "program": "dft", "structure_from": "r²SCAN+D4", "calculation": "the dielectric response", "magnetic_order_of_its_ground_state": "antiferromagnetic", "qualified_as": {"electronic permittivity": "on the structure from r²SCAN+D4", "refractive index": "on the structure from r²SCAN+D4, of the electrons alone, at long wavelengths", "birefringence": "on the structure from r²SCAN+D4, of the electrons alone, at long wavelengths; in size"}, "values": {"electronic permittivity": 4.35, "refractive index": 2.09, "birefringence": 0.0141}, "details": {"electronic permittivity": "a mean over directions, with 4.37 along a and 4.31 along c of the calculated P-3m1 cell", "refractive index": "a mean over directions, with 2.09 along a and 2.08 along c of the calculated P-3m1 cell"}, "vCPU_hours": 9.9, "longest_run": "HSE06 DFPT permittivity and Born charges with their ground state (30 atoms, 8 k-points, spin-polarised): 18 min on 32 vCPUs (Intel Xeon)", "time_is_shared_with": ["r²SCAN+D4, with HSE06's ε∞"]}, {"method": "HSE06+D3", "program": "dft", "structure_from": "HSE06+D3", "calculation": "the dielectric response", "magnetic_order_of_its_ground_state": "antiferromagnetic", "qualified_as": {"refractive index": "of the electrons alone, at long wavelengths", "birefringence": "of the electrons alone, at long wavelengths; in size"}, "values": {"static permittivity": 23.1, "electronic permittivity": 4.36, "refractive index": 2.09, "birefringence": 0.0121}, "details": {"static permittivity": "a mean over directions, with 24.4 along a and 20.6 along c of the calculated P-3m1 cell", "electronic permittivity": "a mean over directions, with 4.38 along a and 4.33 along c of the calculated P-3m1 cell", "refractive index": "a mean over directions, with 2.09 along a and 2.08 along c of the calculated P-3m1 cell"}, "vCPU_hours": 89, "longest_run": "HSE06+D3 DFPT Γ-point phonons with their ground state (30 atoms, 12 k-points, spin-polarised): 1.7 h on 32 vCPUs (AMD EPYC)"}, {"method": "HSEsol", "program": "dft", "structure_from": "HSEsol", "calculation": "the dielectric response", "magnetic_order_of_its_ground_state": "antiferromagnetic", "qualified_as": {"refractive index": "of the electrons alone, at long wavelengths", "birefringence": "of the electrons alone, at long wavelengths; in size"}, "values": {"static permittivity": 24.0, "electronic permittivity": 4.41, "refractive index": 2.1, "birefringence": 0.0123}, "details": {"static permittivity": "a mean over directions, with 25.3 along a and 21.3 along c of the calculated P-3m1 cell", "electronic permittivity": "a mean over directions, with 4.43 along a and 4.38 along c of the calculated P-3m1 cell", "refractive index": "a mean over directions, with 2.1 along a and 2.09 along c of the calculated P-3m1 cell"}, "vCPU_hours": 80, "longest_run": "HSEsol DFPT Γ-point phonons with their ground state (30 atoms, 12 k-points, spin-polarised): 1.9 h on 32 vCPUs (AMD EPYC)"}, {"method": "PBE0", "program": "dft", "structure_from": "PBE0", "calculation": "the dielectric response", "magnetic_order_of_its_ground_state": "antiferromagnetic, undecided", "qualified_as": {"refractive index": "of the electrons alone, at long wavelengths", "birefringence": "of the electrons alone, at long wavelengths; in size"}, "values": {"static permittivity": 26.4, "electronic permittivity": 4.3, "refractive index": 2.07, "birefringence": 0.0142}, "details": {"static permittivity": "a mean over directions, with 28.2 along a and 22.8 along c of the calculated P-3m1 cell", "electronic permittivity": "a mean over directions, with 4.32 along a and 4.27 along c of the calculated P-3m1 cell", "refractive index": "a mean over directions, with 2.08 along a and 2.07 along c of the calculated P-3m1 cell"}, "vCPU_hours": 85, "longest_run": "PBE0 DFPT Γ-point phonons with their ground state (30 atoms, 12 k-points, spin-polarised): 2.1 h on 32 vCPUs (AMD EPYC)"}]}, "without_a_value": [{"methods": ["the dielectric response, on r²SCANh"], "why": "It ran, and gave no value of this that we count. Its report says: A magnet's response isn't set up here in r²SCANh."}, {"methods": ["the dielectric response, on r²SCAN0"], "why": "It ran, and gave no value of this that we count. Its report says: A magnet's response isn't set up here in r²SCAN0."}], "notes_on_the_results": {"notes_on_several_methods": [{"methods": ["r²SCAN+D3, with HSE06's ε∞", "r²SCAN+D4, with HSE06's ε∞", "r²SCAN+rVV10, with HSE06's ε∞", "r²SCAN, with HSE06's ε∞", "r²SCAN+U, with HSE06's ε∞", "HSE06, on the structure from r²SCAN+U", "HSE06, on the structure from r²SCAN", "HSE06, on the structure from r²SCAN+rVV10", "HSE06, on the structure from r²SCAN+D3", "HSE06, on the structure from r²SCAN+D4"], "note": "The field's k-mesh was a little too coarse. So the response is corrected by half of the change that PBEsol+U shows from that mesh to a converged one, since HSE06's electronic permittivity changed by about that share in our tests."}]}}